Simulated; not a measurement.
{"formula": "Sr2FeAsO6", "space_group": "Fm-3m", "property": "refractive index and optical absorption", "method": {"name": "r²SCAN+U by independent particles, moved to HSE06's gap, without excitons, local fields, phonons or spin–orbit coupling", "program": "dft", "known_error": "We have no test on magnets, and in our tests on 54 other crystals with direct gaps over 1.2 eV, it missed the refractive index measured below the gap by 3% on average."}, "notes": ["In a magnet one shift for all transitions is crude, and those within an ion's own shell, which colour many such crystals, are missing. Its magnetic order, with its orbitals, has less symmetry than the given structure, and so adds to any difference between polarisations. Domains, or warmth, would average that part out.", "The onsets share the error of HSE06's gap. In our tests on 44 magnetic insulators of 3d metals, HSE06 missed the measured gap, mostly an edge of absorption, by 0.7 eV on average, and was usually too wide.", "The remaining notes are on the crystal's structure and ground state.", "In our tests on oxides, the gap in r²SCAN with a U missed measured ones by 0.5 eV on average, and was about as often too wide as too narrow.", "r²SCAN+U can choose the wrong magnetic order, or give one to a crystal that really has none."], "caution": "Some of these results are doubtful; see the notes after them.", "values": {"refractive_index_at_long_wavelengths": 2.08, "electronic_permittivity": 4.32, "refractive_index_at_589_nm": 2.15, "abbe_number": 18, "onset_of_direct_absorption_at_1_per_μm_eV": 3.51, "onset_above_band_gap_eV": 0.22, "onset_of_direct_absorption_at_10_per_μm_eV": 3.9, "direct_absorption_at_589_nm_per_μm": 0, "efficiency_of_an_ideal_solar_cell_0.5_μm_thick_by_direct_absorption_percent": 1.4}, "structure": {"cell": {"a": 7.697}, "sites": [["Sr", "8c", 0.25, 0.25, 0.25], ["Fe", "4a", 0, 0, 0], ["As", "4b", 0.5, 0.5, 0.5], ["O", "24e", 0.2608, 0, 0]], "relaxed_in": "r²SCAN+U (U = 2.5 eV on Fe)", "starting_structure": "a calculated one from the Alexandria database"}, "ground_state": {"method": "r²SCAN+U", "program": "dft", "energy_above_hull_meV_per_atom": 72, "magnetic_order": "antiferromagnetic"}, "notes_on_the_results": {"notes": ["Every transition is moved up by 1.11 eV, which makes the least direct gap 3.28 eV, as in HSE06. That is also its band gap.", "The transition across r²SCAN+U's least direct gap is forbidden or nearly so: its Kane energy 2|p|²/m is under 0.01 eV. The first transition at that point whose mean Kane energy is 1 eV or more lies 1.33 eV higher.", "Some polarisation reaches 1 per μm at 3.44 eV, and at 3.70 eV all of them do, a spread of 0.26 eV.", "Up to 10 eV, the mean ε₂, smoothed, has peaks of 3.8 at 4.2 eV, 4.2 at 4.9 eV and 2.3 at 7.2 eV.", "The order of its spins splits polarisations that the given structure makes alike, so the spread of the onsets is unsure, and the birefringence may owe something to that order.", "The remaining notes are on the crystal's structure and ground state.", "The crystal's relaxation began in space group I4/m with 10 atoms in the primitive cell, and ended within 0.03 Å of the higher symmetry of space group Fm-3m."]}, "run_times": {"this_property": ["HSE06 single point (20 atoms, 32 k-points, spin-polarised): 28 s on 16 vCPUs (AMD EPYC).", "r²SCAN+U single point with independent-particle optics, 2 runs (20 atoms, 200 k-points, spin-polarised): 30 s (1 k-point for the optics, 58 empty bands) and 9.4 min (83 empty bands) on 16 vCPUs (AMD EPYC).", "Together these used 2.8 vCPU-hours."]}}